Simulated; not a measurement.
{"formula": "YPd5P", "space_group": "P4/mmm", "property": "plasma frequency and Fermi velocity", "method": {"name": "r²SCAN", "program": "The DFT code and BoltzTraP2 26.3.1", "known_error": "In our tests on 28 metals, its plasma frequencies missed the measured ones by 13% in the median and were mostly too high, most of all in the magnets Fe and FeSn, at 1.7 and 2.6 times the measured."}, "notes": ["BoltzTraP2 interpolated the bands from 405 irreducible k-points. The sums over the Fermi surface are at 300 K, without spin–orbit coupling. The plasma frequency is Drude's, unscreened. All electrons are taken to have one mean free path λ, which isn't calculated. Correlations that make electrons heavier are left out."], "values": {"plasma_frequency_eV": 3.28, "rms_fermi_velocity_1e5_m_per_s": 4.6, "resistivity_times_mean_free_path_1e-16_ohm_m2": 24.1, "lowest_plasma_frequency_eV": 3.16, "highest_plasma_frequency_eV": 3.52, "resistivity_times_mean_free_path_along_best_axis_1e-16_ohm_m2": 23.8, "resistivity_times_mean_free_path_along_worst_axis_1e-16_ohm_m2": 24.6}, "structure": {"cell": {"a": 4.014, "c": 7.053}, "sites": [["Y", "1a", 0, 0, 0], ["Pd", "1c", 0.5, 0.5, 0], ["Pd", "4i", 0, 0.5, 0.3017], ["P", "1d", 0.5, 0.5, 0.5]], "relaxed_in": "r²SCAN", "starting_structure": "a calculated one from the Alexandria database"}, "ground_state": {"method": "r²SCAN", "program": "dft", "energy_above_hull_meV_per_atom": 11, "magnetic_order": "none"}, "notes_on_the_results": {"notes": ["The plasma frequency is 3.16 eV in the ab plane and 3.52 along c, with a root mean square of 3.28. On their own k-mesh, these sums have 0.32 states per eV and atom at the Fermi level.", "The resistivity times λ is 23.8 × 10⁻¹⁶ Ω m² in the ab plane and 24.6 along c, with a harmonic mean of 24.1."]}, "run_times": {"this_property": ["r²SCAN single point with band energies, 2 runs (7 atoms, 384 k-points): 16 s (bands at 75 k-points) and 19 s (bands at 175 k-points) on 4 vCPUs (AMD EPYC).", "r²SCAN single point with band energies, 3 runs (7 atoms, 384 k-points): from 10 s (bands at 405 k-points) to 13 s (bands at 320 k-points) on 16 vCPUs (AMD EPYC), summing to 36 s.", "BoltzTraP2, band interpolation and Boltzmann transport, 3 runs (7 atoms, 3 bands): from 7 s (75 irreducible k-points) to 8 s (405 irreducible k-points) on 4 vCPUs (Intel Xeon), summing to 22 s.", "Together these used 13 vCPU-minutes."]}}